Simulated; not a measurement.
{"material": "amorphous W₆₇N₃₃", "nominal_atomic_percent": {"N": 33.0, "W": 67.0}, "how_its_cells_were_made": "The learned potential PET-MAD-S 1.6 cooled 6 melts of about 100 atoms (starting temperature 4100 to 4500 K) at 91 to 99 K/ps, with its pressure corrected to DFT's, to 45% of their starting temperature, and then to 300 K in a few ps. VASP, in r²SCAN at one k-point, without spin, then relaxed each glass's atoms and volume at 0 K. Springs keep nitrogen atoms from pairing while a cell is hot, so a real melt might lose that nitrogen as gas. So fast a quench leaves more disorder than a real glass has, and the composition may really crystallise or unmix.", "cell": "Number 3 of 6. One cell's values scatter about the glass's.", "atoms_in_the_cell": {"N": 32, "W": 65}, "structure": {"method": "A learned potential's quench, relaxed in r²SCAN by VASP.", "cubic_cell_side_angstrom": 10.964, "positions_angstrom": {"N": [[0.97, 2.52, 8.26], [1.02, 3.47, 0.82], [6.71, 1.62, 6.86], [10.54, 0.9, 6.23], [5.78, 9.08, 10.66], [1.33, 7.62, 4.46], [8.27, 4.93, 4.7], [4.34, 5.69, 1.03], [0.67, 5.58, 2.47], [8.91, 2.99, 7.56], [3.87, 2.1, 4.75], [2.91, 5.4, 3.54], [1.84, 9.91, 1.28], [3.46, 2.96, 2.13], [8.48, 10.28, 1.55], [4.04, 0.03, 0.65], [5.36, 6.02, 4.21], [8.14, 7.78, 10.54], [4.32, 7.8, 8.57], [5.76, 4.17, 7.33], [1.06, 2.42, 3.13], [6.19, 3.64, 3.42], [5.97, 5.77, 9.59], [7.19, 7.43, 2.35], [7.32, 0.84, 4.49], [5.15, 9.29, 2.65], [6.11, 1.35, 1.66], [8.62, 10.4, 8.95], [6.48, 7.07, 7.31], [7.4, 4.92, 1.2], [8.11, 7.79, 4.98], [8.97, 5.61, 7.77]], "W": [[4.31, 1.93, 0.74], [3.79, 0.09, 7.41], [4.05, 3.35, 6.32], [2.5, 0.6, 5.08], [4.23, 4.71, 8.7], [0.28, 8.3, 8.13], [2.84, 4.11, 0.23], [2.96, 2.37, 9.05], [2.07, 9.02, 3.12], [2.74, 9.03, 8.88], [3.8, 9.06, 0.9], [8.37, 7.74, 7.05], [1.98, 8.87, 6.06], [3.02, 6.58, 7.19], [3.95, 6.78, 10.32], [5.15, 8.66, 6.87], [1.12, 0.57, 7.62], [5.44, 1.08, 5.39], [9.42, 4.18, 5.99], [6.25, 10.92, 2.98], [1.08, 0.51, 2.58], [3.5, 7.05, 4.57], [10.89, 6.11, 7.0], [5.76, 4.29, 0.02], [1.61, 3.88, 6.86], [8.76, 1.54, 9.02], [4.65, 4.5, 2.66], [6.85, 10.72, 7.79], [6.52, 7.69, 9.3], [0.48, 2.26, 10.29], [8.58, 8.81, 3.06], [7.57, 9.81, 5.3], [7.43, 2.87, 2.09], [4.99, 10.71, 9.77], [6.07, 7.98, 3.97], [10.24, 8.02, 5.13], [7.17, 5.47, 3.23], [8.61, 6.64, 1.18], [7.57, 4.28, 8.71], [8.54, 1.48, 6.01], [8.76, 3.94, 10.95], [9.58, 10.26, 7.17], [5.62, 2.32, 8.38], [2.25, 0.09, 10.48], [0.02, 2.41, 4.85], [9.37, 1.06, 0.59], [10.63, 10.28, 9.68], [10.85, 10.52, 4.65], [6.81, 1.79, 10.66], [9.79, 4.92, 3.31], [1.55, 5.97, 9.34], [1.15, 8.19, 0.07], [10.86, 7.41, 2.56], [1.02, 5.52, 4.71], [10.52, 9.78, 1.45], [2.43, 6.35, 1.71], [4.24, 9.78, 4.54], [8.94, 0.71, 3.25], [0.1, 5.29, 0.51], [10.44, 2.86, 2.0], [5.38, 5.83, 6.19], [2.55, 3.38, 3.98], [9.48, 6.71, 9.47], [7.63, 10.04, 10.59], [10.34, 4.04, 8.7]]}}, "density": {"method": "The volume that VASP's r²SCAN gave after the learned potential's quench.", "known_error": "Against 31 measured amorphous metals it was 3% high on average, and its root-mean-square error in a change was 9%.", "g_per_cm3": 15.6}, "resistivity": {"method": "Calculated by the Kubo–Greenwood formula, in r²SCAN without spin, by our plane-wave PAW DFT code, at 500 eV on a shifted 3×3×3 mesh. The formula's delta function is broadened to a half-width of 0.1 eV at 1/e of its height. The conductivity is averaged over the axes. The structure is VASP's relaxed one, with no thermal motion, so the temperature enters only by the Fermi function. Spin–orbit coupling, localisation beyond the cell, and a real sample's impurities, voids and surfaces are left out.", "known_error": "It narrowly missed our bar on 93 measured amorphous metals with under 40% of Mn, Fe and Co. It was about 10% low on average, and the root-mean-square error of the logarithm was 26% (32% among films), against 53% for one constant. By a split made afterwards, the 71 that are based on transition metals give 21% against 28%, with 83% of clearly different pairs in the right order, where our bar is 85%. All ten that measure over 300 µΩ cm came out at 0.4 to 0.7 of that. Only one of the 93 held nitrogen, and none was a boride or phosphide of an early transition metal.", "cautions": ["Some of these results are doubtful; see the notes after them."], "at_300_k_microohm_cm": 222.0, "at_other_broadenings_microohm_cm": {"0.05 eV": 249.0, "0.2 eV": 208.0, "0.4 eV": 193.0}, "notes_on_the_results": {"cautions": ["In this cell, the program found no broadening at which the conductivity is level at 300 K.", "The ten checked alloys that were calculated at over 200 µΩ cm came out at 0.5 to 1.4 of their measured values, and mostly too low."]}}, "density_of_states": {"method": "Our sums over the same levels, in r²SCAN without spin, by our plane-wave PAW DFT code, each broadened by exp(−x²/s²) with s = 0.15 eV, and counting both spins.", "known_error": "It wasn't checked against measurements. A measured Sommerfeld coefficient is larger than the bare one, by the electrons' coupling to vibrations and spins.", "at_the_fermi_level_per_ev_and_atom": 0.46}, "run_times": ["r²SCAN ground state and Kubo–Greenwood sums in our DFT code (97 atoms): 144 s on 16 vCPUs (AMD EPYC)."]}